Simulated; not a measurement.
{"formula": "CaIrPdSi2", "space_group": "I-4m2", "property": "Bader charges", "method": {"name": "r²SCAN, with Bader's analysis of the density", "program": "our DFT code", "known_error": "In our tests on over 100 crystals, our DFT code's and VASP's mean charges of an element differed by 0.01 e in the median, and by about 0.3 e at most, in perchlorates, where our DFT code's match a calculation with all the electrons."}, "notes": ["A Bader charge is not an oxidation state: in a salt it's usually smaller, and in an alloy it also counts how the atoms share the space.", "Our own script averages the atoms' charges, and gives any maximum of the density on a bond between two like atoms of a non-metal or metalloid to those atoms.", "Electrons between the atoms, as in an electride, count as an atom's unless the density has a maximum there.", "The values leave out spin–orbit coupling."], "values": {"mean_charges_e": {"Ca": 1.42, "Ir": -1.55, "Pd": -0.76, "Si": 0.45}, "mean_basin_volumes_Å3": {"Ca": 12.7, "Ir": 23.6, "Pd": 18.9, "Si": 14.7}}, "structure": {"cell": {"a": 4.105, "c": 10.051}, "sites": [["Ca", "2a", 0, 0, 0], ["Ir", "2c", 0, 0.5, 0.25], ["Pd", "2d", 0, 0.5, 0.75], ["Si", "4e", 0, 0, 0.3773]], "relaxed_in": "r²SCAN", "starting_structure": "a calculated one from the Open Quantum Materials Database"}, "ground_state": {"method": "r²SCAN", "program": "our DFT code", "energy_above_hull_meV_per_atom": 44, "magnetic_order": "none"}, "run_times": {"this_property": ["Our DFT code, r²SCAN single point with Bader charges (5 atoms, 1,125 k-points): 20 s on 4 vCPUs (AMD EPYC)."]}}